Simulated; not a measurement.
{"formula": "SrSO4", "space_group": "Pnma", "property": "refractive index and optical absorption", "method": {"name": "r²SCAN by independent particles, moved to HSE06's gap, without excitons, local fields, phonons or spin–orbit coupling", "program": "dft", "known_error": "In our tests on 54 crystals with direct gaps over 1.2 eV, it missed the refractive index measured below the gap by 3% on average, while Abbe numbers were about a quarter too high, and absorption near the edge was often only half the measured."}, "notes": ["The onsets share the error of HSE06's gap. In our tests on 19 crystals other than halides to which it gave over 6 eV, HSE06 missed the measured gap, mostly an edge of absorption, by 0.65 eV on average, and was usually too narrow.", "The remaining notes are on the crystal's structure and ground state.", "The gap in r²SCAN is typically 20 to 30% too narrow, by our tests."], "structure": {"cell": {"a": 8.361, "b": 5.353, "c": 6.884}, "sites": [["Sr", "4c", 0.1838, 0.25, 0.1572], ["S", "4c", 0.0629, 0.25, 0.6842], ["O", "4c", 0.1952, 0.25, 0.5421], ["O", "4c", 0.4057, 0.25, 0.9095], ["O", "8d", 0.0781, 0.0249, 0.8104]], "relaxed_in": "r²SCAN", "starting_structure": "a measured one from the Crystallography Open Database"}, "values": {"refractive_index_at_long_wavelengths": 1.65, "electronic_permittivity": 2.73, "refractive_index_at_589_nm": 1.66, "refractive_index_at_589_nm_by_polarisation": {"along a": 1.68, "along b": 1.66, "along c": 1.66}, "birefringence_at_long_wavelengths": 0.02, "birefringence_at_589_nm": 0.02, "abbe_number": 84, "onset_of_direct_absorption_at_1_per_μm_eV": 8.87, "onset_above_band_gap_eV": 0.78, "onset_of_direct_absorption_at_10_per_μm_eV": 9.29, "direct_absorption_at_589_nm_per_μm": 0, "efficiency_of_an_ideal_solar_cell_0.5_μm_thick_by_direct_absorption_percent": 0.0}, "measured": ["The measured refractive index is 1.624, for visible light polarised along b (assessed by Fleischer et al., U.S. Geological Survey Bulletin 1627, 1984). In this crystal's measurements the axes have been renamed where needed, so that a, b and c should be those of about 8.36, 5.35 and 6.87 Å. The papers and the calculated cell may name them otherwise.", "An index that is measured with visible or near-infrared light lies above its long-wavelength limit, and the more so the nearer the light is to the gap.", "Measured: refractive index 1.62 (celestite, at 589 nm, birefringent).", "Measured: refractive index 1.622 (celestine).", "Measured: refractive index 1.6237 (celestite, at 589 nm, anisotropic crystal).", "Measured: refractive index 1.63 (celestite, at 589 nm).", "Measured: size of the birefringence 0.009 (celestine, at 589 nm, gamma minus alpha).", "Measured: size of the birefringence 0.009 (celestite, single crystal, at 589 nm)."], "ground_state": {"method": "r²SCAN", "program": "dft", "energy_above_hull_meV_per_atom": 0, "magnetic_order": "none"}, "notes_on_the_results": {"notes": ["Every transition is moved up by 1.12 eV, which makes the least direct gap 8.17 eV, as in HSE06. The band gap in HSE06 is 8.09 eV, and without phonons nothing is absorbed between the two.", "The transition across r²SCAN's least direct gap, at Γ, is weak: its Kane energy 2|p|²/m is 0.22 eV, as a mean over polarisations (0.00 along a, 0.66 along b and 0.00 along c). The first transition at that point whose mean Kane energy is 1 eV or more lies 1.13 eV higher.", "Direct absorption that is under 1 per μm, but can still matter in a thick piece, begins at the least direct gap of 8.17 eV.", "Some polarisation reaches 1 per μm at 8.65 eV, and at 9.16 eV all of them do, a spread of 0.51 eV. By axis, it is first reached at 8.91 eV along a, 8.65 eV along b and 9.16 eV along c.", "Up to 15 eV, the mean ε₂, smoothed, has peaks of 3.1 at 10.2 eV and 4.6 at 12.2 eV."]}, "run_times": {"this_property": ["HSE06 single point with band energies (24 atoms, 24 k-points, bands at 3 k-points): 94 s on 16 vCPUs (AMD EPYC).", "r²SCAN single point with independent-particle optics, 2 runs (24 atoms, 60 k-points): 20 s (1 k-point for the optics, 72 empty bands) and 4.3 min (98 empty bands) on 4 vCPUs.", "Together these used 44 vCPU-minutes."]}}